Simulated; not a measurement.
{"formula": "Cu2Se", "space_group": "P4_32_12", "property": "spin–orbit splittings at the band edges", "method": {"name": "r²SCAN with spin–orbit coupling", "program": "dft", "known_error": "In our tests on 11 semiconductors with no atom heavier than tellurium, r²SCAN's split-off energies were typically 5% under the measured ones (in Carrier and Wei, arXiv:cond-mat/0403409), while its gaps are usually too narrow, and its spin splittings have had only one test against measurement (Sakano et al., arXiv:1205.3005)."}, "notes": ["The bands, and so the gap, were made self-consistent with spin–orbit coupling, with no atom moved.", "Coordinates of k are in the reciprocal axes of the conventional cell.", "The remaining notes are on the crystal's structure and ground state.", "r²SCAN puts Cu's and Ag's filled d levels too high, so such a compound's gap is typically 0.6 to 1.1 eV too narrow, and can close."], "caution": "Some of these results are doubtful; see the notes after them.", "values": {"r²SCAN_gap_without_the_coupling_eV": 0.58, "r²SCAN_gap_with_the_coupling_eV": 0.56, "valence_top_at": "near k = (0.16, 0.16, 0)", "conduction_bottom_at": "Γ", "valence_spin_splitting_meV": 43, "conduction_spin_splitting_meV": 0, "conduction_spin_splitting_coefficient_α_eV_Å": 0.06}, "measured": ["Measured on Cu2Se (α, Fm-3m): band gap 1.25 eV.", "Measured on Cu2Se (phase not stated): band gap 1.4 eV (300 K, indirect).", "Measured on Cu2Se (cubic, Fm-3m): band gap 1.4 eV (indirect)."], "structure": {"cell": {"a": 4.267, "c": 10.773}, "sites": [["Cu", "8b", 0.0724, 0.3937, 0.0818], ["Se", "4a", 0.9044, 0.9044, 0]], "relaxed_in": "r²SCAN", "starting_structure": "a calculated one from the Open Quantum Materials Database"}, "ground_state": {"method": "r²SCAN", "program": "dft", "energy_above_hull_meV_per_atom": 64, "magnetic_order": "none"}, "notes_on_the_results": {"notes": ["r²SCAN's gap with the coupling, 0.56 eV, is well under HSE06's with spin–orbit coupling, 1.25, which can make the spin splittings many times too large.", "Without the coupling, neither edge is a threefold level that lies clear of the other bands, so no split-off energy is given.", "Spins at the valence edge: the band's two branches lie 43 meV apart. The edge is a valley away from the k-points at which time reversal makes them meet, so it has no linear coefficient.", "Spins at the conduction edge: the band's two branches lie within 1 meV of each other. Near Γ they part by 2αk, with a linear coefficient α of 0.06 eV Å along [0 0 1] and next to nothing across it. The spins keep mostly to one axis, along [0 0 1]. Their component along it makes up 94% of their squared length, with each direction of k weighted by its splitting squared. Rashba's pattern makes up 0% of the spins' squared length, with the same weights.", "The remaining notes are on the crystal's structure and ground state.", "Only estimates put some other structures of this formula higher, so one may still be lower. They rest partly on stored DFT results in the DFT code's r²SCAN+rVV10, shifted by a fit to the scale of the DFT code's r²SCAN, and partly on structures that a learned potential relaxed, and DFT didn't."]}, "run_times": {"this_property": ["r²SCAN+SOC single point with band energies (12 atoms, 100 k-points, with a search for the band edges over many further k-points): 71 s on 16 vCPUs (Intel Xeon)."]}}